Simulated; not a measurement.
{"formula": "Cd2GeSiP4", "space_group": "I-4", "property": "point defect", "of": {"defect": "Ge on Cd's site", "site": ["Cd", "2a", 0, 0, 0]}, "method": {"name": "HSE06 supercell at one k-point, with the atoms held where r²SCAN left them after a search in PBEsol, and corrected for its size", "program": "VASP 6.6.1, with our DFT code for the band gap and the permittivities, and pydefect 0.10.1 for the correction", "known_error": "This sort of defect wasn't checked systematically, but donors' levels deeper than 0.1 eV were 0.3 eV from measured ones on average, and anion vacancies' 0.5 eV."}, "notes": ["Only the nearest neighbours are listed, so longer bonds may be left out.", "The remaining notes are on the crystal's structure and ground state.", "The gap in r²SCAN is typically 20 to 30% too narrow, by our tests."], "caution": "Some of these results are doubtful; see the notes after them.", "values": {"host_band_gap_eV": 2.08, "stable_charges": [2, 1, 0], "transition_levels": [{"charges": "+2/+1", "above_valence_band_eV": 0.94, "below_conduction_band_eV": 1.15}, {"charges": "+1/0", "above_valence_band_eV": 1.18, "below_conduction_band_eV": 0.91}]}, "structure": {"cell": {"a": 5.728, "c": 10.65}, "sites": [["Cd", "2a", 0, 0, 0], ["Cd", "2c", 0, 0.5, 0.25], ["Ge", "2b", 0, 0, 0.5], ["Si", "2d", 0, 0.5, 0.75], ["P", "8g", 0.2101, 0.2561, 0.628]], "relaxed_in": "r²SCAN", "starting_structure": "a calculated one from the Open Quantum Materials Database"}, "ground_state": {"method": "r²SCAN", "program": "our DFT code", "energy_above_hull_meV_per_atom": 0, "magnetic_order": "none"}, "notes_on_the_results": {"notes": ["Charges from +2 to −4 were calculated, in a supercell of 48 atoms whose images lie 10.5 Å apart. There, at one mean-value k-point, away from Γ, VASP relaxed 25 defect structures with PBEsol, and then, with r²SCAN, the best at each charge that the defect held. A relaxation stops, often at its first step in the second functional, once it is predicted to gain under 4 meV more in the first or 8 meV in the second, and that gain is counted. One that runs out of steps may have up to 50 meV left. The size correction (after Kumagai and Oba) uses a static permittivity of 12.5 to 12.8 by axis. Of two sites it is on the one that is lowest at a charge of +2, by 0.05 eV in PBEsol. Its other charges were started only there, and on another site its levels may differ.", "VASP then ran HSE06 on seven of the defect's structures and on the perfect cell, with the atoms held. Those are the states that were stable in r²SCAN or might become so, and the hybrid hasn't tested any other charge. The valence-band top is the perfect cell's highest level, moved by r²SCAN's step from its k-point to the true top, and the gap of 2.1 eV is HSE06's by our DFT code.", "As the Fermi level rises through the gap, the defect's charge goes from +2 to +1, then 0. (+2/+1) lies 0.94 eV above the valence-band top and 1.15 eV below the conduction-band bottom. (+1/0) lies 1.18 eV above the valence-band top and 0.91 eV below the conduction-band bottom. No negative state was found to be stable in the gap (though the crossing (0/−1) lies only 0.07 eV inside the conduction band).", "Counting from the valence-band top, the study from r²SCAN's energies, in the same gap, has (+2/+1) at 0.84 eV; (+1/0) at 1.14 eV.", "At a charge of +2, it has 4 P at 2.42 Å, where Cd had 4 P at 2.56 Å. At a charge of +1, with one unpaired electron and 58% of the atoms' spin on one Ge and two P, it has 4 P at 2.50 Å, where Cd had 4 P at 2.56 Å. At a charge of 0, it has 4 P at 2.50 to 2.55 Å, where Cd had 4 P at 2.56 Å, and lies 0.3 Å off the site.", "At a charge of −4 at least one starting structure didn't settle, or rearranged the whole cell, and is left out."]}, "run_times": {"this_property": ["Our DFT code, r²SCAN single point (8 atoms, 4×4×4 k-mesh): 10 s on 4 vCPUs (AMD EPYC).", "Our DFT code, HSE06 single point with band energies (8 atoms, 4×4×4 k-mesh, bands at 1 k-point): 28 s on 16 vCPUs (AMD EPYC).", "Our DFT code, r²SCAN single point with band energies (8 atoms, 5×5×5 k-mesh, bands at 4 k-points): 7 s on 4 vCPUs (AMD EPYC).", "Our DFT code, r²SCAN DFPT Γ-point phonons, permittivity and Born charges with their ground state (8 atoms, 5×5×5 k-mesh, further k-points of its own for the field's response): 30 s on 16 vCPUs (AMD EPYC).", "pydefect, finite-size charge corrections, 33 runs: 2 to 4 s each on 4 vCPUs, summing to 75 s.", "Its runs, timed or not, include those on the perfect crystal, and the semilocal search for the defect's structures."]}}